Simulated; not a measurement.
{"formula": "K2ZnSiSe4", "space_group": "Fddd", "property": "band gap", "method": {"name": "HSE06, without phonons or spin–orbit coupling, but for the values that name the coupling", "program": "dft", "known_error": "In our tests on 150 semiconductors to which it gave 1 to 4 eV, HSE06 missed the measured gap by 0.3 eV on average, and was up to about 1 eV too narrow in ionic ones."}, "notes": ["HSE06's band edges were sought on its k-mesh, at points where the ground state's bands lie at or near their edges, and where its own levels pointed to a narrower gap. So a place that symmetry doesn't fix is usually taken from those bands, and is only rough.", "Coordinates of k are in the reciprocal axes of the conventional cell."], "values": {"band_gap_eV": 3.58, "gap_type": "indirect, but nearly direct", "valence_top_at": "Γ", "conduction_bottom_at": "near k = (0.28, 1, 1)", "least_direct_gap_eV": 3.6, "least_direct_gap_at": "Γ", "band_gap_with_spin_orbit_eV": 3.58}, "structure": {"origin_choice": 2, "cell": {"a": 6.023, "b": 13.305, "c": 22.463}, "sites": [["K", "16g", 0.125, 0.125, 0.4412], ["Zn", "8a", 0.125, 0.125, 0.125], ["Si", "8b", 0.125, 0.125, 0.625], ["Se", "32h", 0.1002, 0.278, 0.933]], "relaxed_in": "r²SCAN+rVV10", "starting_structure": "a calculated one from the Alexandria database"}, "ground_state": {"method": "r²SCAN+rVV10", "program": "dft", "energy_above_hull_meV_per_atom": 6, "band_gap_eV": 3.0, "magnetic_order": "none"}, "notes_on_the_results": {"notes": ["Spin–orbit coupling doesn't change the gap in r²SCAN on this structure, and so is taken not to change HSE06's."]}, "run_times": {"this_property": ["HSE06 single point with band energies (16 atoms, 24 k-points, bands at 3 k-points): 52 s on 16 vCPUs (Intel Xeon).", "r²SCAN single point, 2 runs (16 atoms): 10 s (20 k-points) and 29 s (96 k-points) on 4 vCPUs (Intel Xeon).", "r²SCAN single point with band energies (16 atoms, 20 k-points, bands at 46 k-points): 8 s on 16 vCPUs (AMD EPYC).", "r²SCAN single point with band energies, 2 runs (16 atoms, 20 k-points): 24 s (bands at 15 k-points) and 27 s (bands at 25 k-points) on 4 vCPUs (Intel Xeon).", "r²SCAN+SOC single point with band energies (16 atoms, 20 k-points, with a search for the band edges over many further k-points): 32 s on 16 vCPUs (Intel Xeon).", "Together these used 31 vCPU-minutes.", "Of these, the runs added for a study of the band edges with spin–orbit coupling (methods run: r²SCAN, r²SCAN+SOC) used 17 vCPU-minutes.", "A calculation may also rest on runs that weren't added for it."]}}